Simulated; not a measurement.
{"formula": "NaMgIrO4", "space_group": "Imma", "property": "Mössbauer parameters", "of": {"nucleus": "193Ir"}, "method": {"name": "r²SCAN", "program": "dft", "known_error": "These runs use the DFT code's usual PAW data, as the ground state did."}, "notes": ["The hyperfine field rests on the calculated magnetic order, leaves out its orbital and dipolar parts, which can be as large, and isn't given as a value. It has hardly been tested at this nucleus, and may be several times off.", "Spin–orbit coupling is left out, which can move the gradients at and beside Ir. In our tests it moved some heavy elements' by next to nothing, and Bi's in Bi₂Se₃ by over half.", "The gradients are those of the magnetic state, whose order, uneven filling of the orbitals or slight distortion can give a site a gradient or an asymmetry that the structure's symmetry forbids.", "The gradient at Ir depends on how its open d shell is filled, which spin–orbit coupling, left out here, can change. In our tests on four salts of Fe with nearly degenerate d orbitals, the splittings were mostly 1.6 to 3 times too large.", "The remaining notes are on the crystal's structure and ground state.", "With spin–orbit coupling a gap in r²SCAN is usually too narrow, so it needn't be nearer the real one than the gap without.", "The magnetic orders were compared without spin–orbit coupling, which is strong on Ir, and can change which is lowest.", "r²SCAN can choose the wrong magnetic order, or give one to a crystal that really has none."], "caution": "The crystal's structure or ground state is in some doubt; see the notes after the results.", "values": {"sites": {"Ir": {"isomer_shift_mm_per_s": 0.2, "quadrupole_splitting_mm_per_s": 1.41, "Vzz_1e21_V_per_m2": 8.59, "asymmetry": 0.65, "Vzz_axis": "along a", "contact_hyperfine_field_T": null}}}, "structure": {"cell": {"a": 6.297, "b": 6.316, "c": 8.53}, "sites": [["Na", "4e", 0, 0.25, 0.6331], ["Mg", "4c", 0.25, 0.25, 0.25], ["Ir", "4a", 0, 0, 0], ["O", "8h", 0, 0.035, 0.2221], ["O", "8i", 0.2009, 0.25, 0.003]], "relaxed_in": "r²SCAN", "starting_structure": "a calculated one from the Alexandria database"}, "ground_state": {"method": "r²SCAN", "program": "dft", "energy_above_hull_meV_per_atom": 30, "magnetic_order": "antiferromagnetic"}, "notes_on_the_results": {"notes": ["The parameters are for atoms at rest. Velocities are for the γ ray of 73 keV. The splitting has the sign of eQVzz, for the ground level's tabulated quadrupole moment Q of +751 mb (Stone, IAEA, INDC(NDS)-0833, 2021).", "At Ir the calculation gives a contact hyperfine field of size 57.3 T.", "By Löwdin's projections in the DFT code, Ir's d orbitals hold 6.76 electrons, and dxy + dx²−y² − (dxz + dyz)/2 − dz² is −0.36, with z along the axis of Vzz. These counts move charge from anions to cations, so they compare only between sites with like neighbours, and to about 0.03 electron. A positive imbalance makes Vzz more positive, but uneven p orbitals, which aren't counted, often outweigh it.", "The isomer shift is against Ir metal, from the density at the nucleus by a straight line that is fitted to the measured shifts of 7 sites. So few sites make the known error itself unsure, and five of them are complex ions, which we calculated in salts of our own choice.", "The remaining notes are on the crystal's structure and ground state.", "Without a U, the gap in r²SCAN of a compound with moments on an open d shell can be several times too narrow.", "By the formula's charges, its Ir has four 5d electrons, and in an octahedron spin–orbit coupling usually leaves such an ion with no moment (J = 0). So the real crystal may well have no moments on Ir, and no order of them. In our tests K₂OsBr₆ and Ba₂YIrO₆ kept their moments even with the coupling, though both are really non-magnetic (Warzanowski et al., doi:10.1103/PhysRevB.108.125120, 2023; and Hammerath et al., arXiv:1707.06027, 2017)."]}, "run_times": {"this_property": ["r²SCAN single point with electric field gradients (28 atoms, 108 k-points, spin-polarised): 48 s on 4 vCPUs (Intel Xeon).", "r²SCAN single point (28 atoms, 108 k-points, spin-polarised): 32 s on 16 vCPUs (Intel Xeon).", "Together these used 12 vCPU-minutes."]}}